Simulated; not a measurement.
{"formula": "SrAl2O4", "space_group": "P2_1", "property": "pair of antisites", "of": {"defect": "Al and Sr on each other's sites", "ends_as": "another defect, in which an exchanged atom lies far from the site that it was given", "charge": 0}, "method": {"name": "r²SCAN supercell, relaxed in a fixed cell", "program": "dft", "known_error": "It wasn't checked against measurement; in seven tests a larger cell changed it by up to 0.34 eV, and may change it by more where the two atoms aren't neighbours or leave their sites."}, "notes": ["Two nearby atoms of unlike elements, from among Al and Sr, were exchanged in a supercell of 84 atoms that repeats every 10.2 Å, and all atoms were relaxed in the fixed cell.", "Only the neutral defect was calculated, though in a crystal with a gap a charged one may cost less.", "An element's sites are numbered in the order in which the structure lists them.", "The remaining notes are on the crystal's structure and ground state.", "The gap in r²SCAN is typically 20 to 30% too narrow, by our tests."], "caution": "Some of these results are doubtful; see the notes after them.", "structure": {"cell": {"a": 5.163, "b": 8.809, "c": 8.446, "beta": 93.5}, "sites": [["Sr", "2a", 0.1991, 0, 0.0302], ["Sr", "2a", 0.2515, 0.993, 0.4898], ["Al", "2a", 0.2001, 0.3229, 0.3199], ["Al", "2a", 0.2224, 0.3247, 0.7081], ["Al", "2a", 0.2711, 0.6547, 0.2001], ["Al", "2a", 0.2882, 0.6619, 0.8099], ["O", "2a", 0.0626, 0.1983, 0.8284], ["O", "2a", 0.0977, 0.8275, 0.7941], ["O", "2a", 0.1015, 0.5092, 0.7323], ["O", "2a", 0.1182, 0.275, 0.513], ["O", "2a", 0.344, 0.5027, 0.3283], ["O", "2a", 0.3537, 0.6064, 0.0082], ["O", "2a", 0.4085, 0.1769, 0.2686], ["O", "2a", 0.4367, 0.8218, 0.264]], "relaxed_in": "r²SCAN", "starting_structure": "a measured one from the Crystallography Open Database"}, "values": {"energy_to_exchange_two_nearby_atoms_eV": 4.39}, "ground_state": {"method": "r²SCAN", "program": "dft", "energy_above_hull_meV_per_atom": 0, "magnetic_order": "none"}, "notes_on_the_results": {"notes": ["The cheapest pair is Al1–Sr2 (3.24 Å), whose exchange takes 4.39 eV.", "The exchanged Sr ends 1.9 Å and the exchanged Al ends 1.1 Å from the site that it was given, so the energy is that of what the swap turns into, and not of a plain pair of antisites. The distances that shorten by 0.4 Å or more, to under 3.6 Å, are 1 Sr–Sr from 3.83 to 3.42 Å, 1 Sr–Sr from 4.68 to 3.57 Å, 2 Al–O from 2.61 to 1.75 Å, 1 O–Sr from 3.10 to 2.53 Å, 1 O–Sr from 3.52 to 2.54 Å, 1 O–Sr from 3.75 to 2.54 Å and 23 more, which may include new bonds. Besides, 1 Al, 2 Sr and 1 O move by 1.0 to 1.9 Å.", "The crystal's gap in r²SCAN is 4.92 eV, and the swap leaves no level deep in it, and no free electrons or holes. Its filled levels lie up to about 0.1 eV above the valence band.", "A learned potential (PET-OMat) gave DFT its first guesses, and found no other low minimum by pushing the atoms around this pair, leaving aside any in which it goes back. Also relaxed: Al3–Sr2 (3.77 Å), 0.60 eV higher; Al4–Sr1 (3.23 Å), 0.78 eV higher; Al2–Sr2 (3.24 Å), 0.82 eV higher; Al4–Sr1 (3.56 Å), 0.85 eV higher; Al2–Sr1 (3.55 Å), 0.98 eV higher; Al1–Sr1 (3.83 Å), 1.09 eV higher. Further pairs were relaxed only with that potential, which puts Al2–Sr1 (3.95 Å), Al1–Sr1 (3.75 Å), Al1–Sr2 (3.51 Å) and 13 more higher, though it can misrank them."]}, "run_times": {"this_property": ["The learned potential PET-OMat, relaxations of a supercell with an antisite pair (84 atoms, 23 defect positions): 3.0 min on 16 vCPUs (Intel Xeon).", "r²SCAN relaxation in a fixed cell, 8 runs (84 atoms, 8 k-points): from 1.8 min (6 steps) to 5.8 min (18 steps) on 16 vCPUs (AMD EPYC), summing to 23 min.", "r²SCAN single point, 16 runs: from 16 s (28 atoms, 54 k-points) to 3.1 min (84 atoms, 8 k-points, spin-polarised) on 16 vCPUs, summing to 23 min.", "r²SCAN single point (28 atoms, 24 k-points): 20 s on 4 vCPUs (Intel Xeon).", "Together these used 13 vCPU-hours.", "Its runs, timed or not, include those on the perfect crystal."]}}